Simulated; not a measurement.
{"material": "amorphous Tb₂O₃ on 4H-SiC", "family": "amorphous insulators on GaN and silicon carbide", "design": {"channel": "4H-SiC", "host": "Tb", "guest": null, "share": 0.1, "nitrogen": 0}, "what": "one periodic stack of partly crystallised Tb₂O₃ and 4H-SiC(0001), with two interfaces", "formula": "Tb36C120H24O66Si120", "method": "Quenched from the melt with the learned potential PET-MAD, and partly relaxed in r²SCAN (our DFT code) with the channel's inner planes held. The barriers use this stack's line-up, HSE06 edges for the channel, and dielectric-dependent PBE0 edges for the vibrating glass. The channel is two mirrored halves, whose backs are capped with hydrogen and face each other across a gap.", "check_against_measurements": {"summary": "Barriers for holes were compared with 18 photoemission values from three groups, mostly of simple oxides on GaN. A change of insulator within one group's values was 0.63 eV off, against 1.03 eV for predicting no change, but among the metal oxides alone it was hardly better than predicting no change. Barriers for electrons failed the same check (1.6 eV off, no better than no change), and oxynitrides, the interface's own dipole and the other properties are unchecked.", "properties": {"barrier for holes": {"bar": "missed, with an error in a change of 0.63 eV, where 0.5 was allowed and predicting no change gives 1.03", "least_change_taken_as_resolved": "0.65 eV"}}, "failed": {"barrier for electrons": "an error in a change of 1.63 eV, against a bar of 0.50 and 1.60 for predicting no change"}}, "known_limit": "Against 12 measured cases on GaN and SiC, ten of this method's conduction edges were within about 0.8 eV, as often high as low. MgO's was about 3 eV too low, and that of an oxide of Al and Ti 1.5 eV too high. So a change in the barrier for electrons between insulators was no better than predicting none. Where our DFT code holds a lanthanide's 4f shell in the core, it uses pslibrary's PAW files with an added f projector. That projector was set by agreement with VASP, so a repeat in VASP isn't wholly independent.", "caveats": ["The learned potential treated Tb as Y. DFT has Tb with its 4f shell in the core, so the edges leave out any 4f levels.", "By our own rule, a cell is partly crystallised if its cations' strongest Bragg peak is over half a perfect crystal's. Glassy ones have 0.15 to 0.4 of it, and some lie between.", "The hybrid's gaps of these glasses can miss those of real films by about 2 eV either way. Silica's is 9.9 eV against a measured 8.9 (Afanas'ev and Stesmans, 2000), and MgO's barriers on GaN are 2.3 eV for holes and 0.1 for electrons, against a measured 1.2 and 2.8 (Supardan and colleagues, 2019)."], "caution": "Some of these results are doubtful; see the notes after them.", "quench_ps": 13.8, "partly_crystallised": true, "strongest_bragg_peak_of_the_cations": 0.588, "barriers_ev": {"electrons": -0.259, "holes": 2.282}, "r2scan_gap_at_one_k_point_ev": 1.272, "largest_force_left_ev_angstrom": 0.095, "structure_from_learned_potential": {"lattice_angstrom": [[9.228, 5.328, 0.0], [-9.228, 5.328, 0.0], [0.0, 0.0, 44.872]], "sites_fractional": [["Si", 0.0081, 0.5056, 0.61], ["Si", 0.1702, 0.8351, 0.6109], ["Si", 0.9981, 0.9958, 0.6111], ["Si", 0.1718, 0.3326, 0.6121], ["Si", 0.3331, 0.6646, 0.6112], ["Si", 0.3374, 0.1687, 0.6095], ["Si", 0.5037, 0.501, 0.6111], ["Si", 0.6686, 0.8314, 0.6112], ["Si", 0.5038, 0.0005, 0.6116], ["Si", 0.6716, 0.3354, 0.6122], ["Si", 0.8365, 0.667, 0.6072], ["Si", 0.8371, 0.1683, 0.6132], ["C", 0.1713, 0.67, 0.5957], ["C", 0.3376, 0.0012, 0.5966], ["C", 0.1669, 0.1645, 0.5968], ["C", 0.3359, 0.4995, 0.5968], ["C", 0.5016, 0.8326, 0.5975], ["C", 0.5055, 0.3355, 0.5967], ["C", 0.6688, 0.667, 0.5959], ["C", 0.8336, 0.0005, 0.5973], ["C", 0.6703, 0.1682, 0.5975], ["C", 0.8365, 0.4992, 0.5965], ["C", 0.003, 0.8336, 0.5959], ["C", 0.0041, 0.3341, 0.5977], ["Si", 0.1677, 0.6673, 0.5545], ["Si", 0.3342, 0.0, 0.5548], ["Si", 0.1663, 0.1664, 0.5549], ["Si", 0.3333, 0.4997, 0.555], ["Si", 0.5001, 0.8333, 0.5552], ["Si", 0.5011, 0.3337, 0.5548], ["Si", 0.6669, 0.6668, 0.5542], ["Si", 0.8332, 0.0006, 0.5552], ["Si", 0.6673, 0.1669, 0.5554], ["Si", 0.8335, 0.4996, 0.5544], ["Si", 0.0005, 0.8334, 0.5542], ["Si", 0.0007, 0.333, 0.5554], ["C", 0.1667, 0.5, 0.5407], ["C", 0.3333, 0.8333, 0.5407], ["C", 0.1667, 1.0, 0.5407], ["C", 0.3333, 0.3333, 0.5407], ["C", 0.5, 0.6667, 0.5407], ["C", 0.5, 0.1667, 0.5407], ["C", 0.6667, 0.5, 0.5407], ["C", 0.8333, 0.8333, 0.5407], ["C", 0.6667, 1.0, 0.5407], ["C", 0.8333, 0.3333, 0.5407], ["C", 0.0, 0.6667, 0.5407], ["C", 0.0, 0.1667, 0.5407], ["Si", 0.1667, 0.5, 0.4985], ["Si", 0.3333, 0.8333, 0.4985], ["Si", 0.1667, 1.0, 0.4985], ["Si", 0.3333, 0.3333, 0.4985], ["Si", 0.5, 0.6667, 0.4985], ["Si", 0.5, 0.1667, 0.4985], ["Si", 0.6667, 0.5, 0.4985], ["Si", 0.8333, 0.8333, 0.4985], ["Si", 0.6667, 1.0, 0.4985], ["Si", 0.8333, 0.3333, 0.4985], ["Si", 0.0, 0.6667, 0.4985], ["Si", 0.0, 0.1667, 0.4985], ["C", 0.1667, 0.6667, 0.4844], ["C", 0.3333, 0.0, 0.4844], ["C", 0.1667, 0.1667, 0.4844], ["C", 0.3333, 0.5, 0.4844], ["C", 0.5, 0.8333, 0.4844], ["C", 0.5, 0.3333, 0.4844], ["C", 0.6667, 0.6667, 0.4844], ["C", 0.8333, 0.0, 0.4844], ["C", 0.6667, 0.1667, 0.4844], ["C", 0.8333, 0.5, 0.4844], ["C", 0.0, 0.8333, 0.4844], ["C", 0.0, 0.3333, 0.4844], ["Si", 0.1667, 0.6667, 0.4424], ["Si", 0.3333, 0.0, 0.4424], ["Si", 0.1667, 0.1667, 0.4424], ["Si", 0.3333, 0.5, 0.4424], ["Si", 0.5, 0.8333, 0.4424], ["Si", 0.5, 0.3333, 0.4424], ["Si", 0.6667, 0.6667, 0.4424], ["Si", 0.8333, 0.0, 0.4424], ["Si", 0.6667, 0.1667, 0.4424], ["Si", 0.8333, 0.5, 0.4424], ["Si", 0.0, 0.8333, 0.4424], ["Si", 0.0, 0.3333, 0.4424], ["C", 1.0, 0.5, 0.4285], ["C", 0.1667, 0.8333, 0.4285], ["C", 0.0, 0.0, 0.4285], ["C", 0.1667, 0.3333, 0.4285], ["C", 0.3333, 0.6667, 0.4285], ["C", 0.3333, 0.1667, 0.4285], ["C", 0.5, 0.5, 0.4285], ["C", 0.6667, 0.8333, 0.4285], ["C", 0.5, 1.0, 0.4285], ["C", 0.6667, 0.3333, 0.4285], ["C", 0.8333, 0.6667, 0.4285], ["C", 0.8333, 0.1667, 0.4285], ["Si", 1.0, 0.5, 0.3863], ["Si", 0.1667, 0.8333, 0.3863], ["Si", 0.0, 0.0, 0.3863], ["Si", 0.1667, 0.3333, 0.3863], ["Si", 0.3333, 0.6667, 0.3863], ["Si", 0.3333, 0.1667, 0.3863], ["Si", 0.5, 0.5, 0.3863], ["Si", 0.6667, 0.8333, 0.3863], ["Si", 0.5, 1.0, 0.3863], ["Si", 0.6667, 0.3333, 0.3863], ["Si", 0.8333, 0.6667, 0.3863], ["Si", 0.8333, 0.1667, 0.3863], ["C", 0.1667, 0.6667, 0.3722], ["C", 0.3333, 0.0, 0.3722], ["C", 0.1667, 0.1667, 0.3722], ["C", 0.3333, 0.5, 0.3722], ["C", 0.5, 0.8333, 0.3722], ["C", 0.5, 0.3333, 0.3722], ["C", 0.6667, 0.6667, 0.3722], ["C", 0.8333, 0.0, 0.3722], ["C", 0.6667, 0.1667, 0.3722], ["C", 0.8333, 0.5, 0.3722], ["C", 0.0, 0.8333, 0.3722], ["C", 0.0, 0.3333, 0.3722], ["H", 0.1667, 0.6667, 0.3484], ["H", 0.3333, 0.0, 0.3484], ["H", 0.1667, 0.1667, 0.3484], ["H", 0.3333, 0.5, 0.3484], ["H", 0.5, 0.8333, 0.3484], ["H", 0.5, 0.3333, 0.3484], ["H", 0.6667, 0.6667, 0.3484], ["H", 0.8333, 0.0, 0.3484], ["H", 0.6667, 0.1667, 0.3484], ["H", 0.8333, 0.5, 0.3484], ["H", 0.0, 0.8333, 0.3484], ["H", 0.0, 0.3333, 0.3484], ["Si", 0.9989, 0.5037, 0.9992], ["Si", 0.1615, 0.836, 0.0008], ["Si", 0.0048, 0.0084, 0.9992], ["Si", 0.1678, 0.3383, 0.9996], ["Si", 0.3279, 0.6701, 1.0], ["Si", 0.3371, 0.1726, 0.999], ["Si", 0.4958, 0.5055, 0.0015], ["Si", 0.6652, 0.8322, 0.9998], ["Si", 0.497, 0.999, 0.9968], ["Si", 0.6662, 0.3353, 0.9994], ["Si", 0.8329, 0.6713, 0.0013], ["Si", 0.8328, 0.1643, 0.9987], ["C", 0.1631, 0.6695, 0.0143], ["C", 0.3339, 0.0027, 0.0127], ["C", 0.1702, 0.1723, 0.0136], ["C", 0.33, 0.5045, 0.0146], ["C", 0.4983, 0.8357, 0.013], ["C", 0.5014, 0.3381, 0.0138], ["C", 0.6655, 0.6679, 0.0149], ["C", 0.834, 0.0005, 0.0134], ["C", 0.6646, 0.166, 0.0119], ["C", 0.8319, 0.502, 0.0136], ["C", 0.998, 0.8387, 0.0145], ["C", 0.9981, 0.3343, 0.013], ["Si", 0.166, 0.6669, 0.0562], ["Si", 0.3341, 0.0006, 0.0555], ["Si", 0.1673, 0.1676, 0.0558], ["Si", 0.3324, 0.5007, 0.0564], ["Si", 0.4996, 0.8342, 0.0555], ["Si", 0.5003, 0.334, 0.056], ["Si", 0.6666, 0.667, 0.0565], ["Si", 0.8337, 0.0002, 0.0557], ["Si", 0.666, 0.1661, 0.0552], ["Si", 0.833, 0.5, 0.056], ["Si", 0.9996, 0.8346, 0.0564], ["Si", 0.9996, 0.3333, 0.0555], ["C", 0.1667, 0.5, 0.07], ["C", 0.3333, 0.8333, 0.07], ["C", 0.1667, 1.0, 0.07], ["C", 0.3333, 0.3333, 0.07], ["C", 0.5, 0.6667, 0.07], ["C", 0.5, 0.1667, 0.07], ["C", 0.6667, 0.5, 0.07], ["C", 0.8333, 0.8333, 0.07], ["C", 0.6667, 1.0, 0.07], ["C", 0.8333, 0.3333, 0.07], ["C", 0.0, 0.6667, 0.07], ["C", 0.0, 0.1667, 0.07], ["Si", 0.1667, 0.5, 0.1122], ["Si", 0.3333, 0.8333, 0.1122], ["Si", 0.1667, 1.0, 0.1122], ["Si", 0.3333, 0.3333, 0.1122], ["Si", 0.5, 0.6667, 0.1122], ["Si", 0.5, 0.1667, 0.1122], ["Si", 0.6667, 0.5, 0.1122], ["Si", 0.8333, 0.8333, 0.1122], ["Si", 0.6667, 1.0, 0.1122], ["Si", 0.8333, 0.3333, 0.1122], ["Si", 0.0, 0.6667, 0.1122], ["Si", 0.0, 0.1667, 0.1122], ["C", 0.1667, 0.6667, 0.1263], ["C", 0.3333, 0.0, 0.1263], ["C", 0.1667, 0.1667, 0.1263], ["C", 0.3333, 0.5, 0.1263], ["C", 0.5, 0.8333, 0.1263], ["C", 0.5, 0.3333, 0.1263], ["C", 0.6667, 0.6667, 0.1263], ["C", 0.8333, 0.0, 0.1263], ["C", 0.6667, 0.1667, 0.1263], ["C", 0.8333, 0.5, 0.1263], ["C", 0.0, 0.8333, 0.1263], ["C", 0.0, 0.3333, 0.1263], ["Si", 0.1667, 0.6667, 0.1683], ["Si", 0.3333, 0.0, 0.1683], ["Si", 0.1667, 0.1667, 0.1683], ["Si", 0.3333, 0.5, 0.1683], ["Si", 0.5, 0.8333, 0.1683], ["Si", 0.5, 0.3333, 0.1683], ["Si", 0.6667, 0.6667, 0.1683], ["Si", 0.8333, 0.0, 0.1683], ["Si", 0.6667, 0.1667, 0.1683], ["Si", 0.8333, 0.5, 0.1683], ["Si", 0.0, 0.8333, 0.1683], ["Si", 0.0, 0.3333, 0.1683], ["C", 1.0, 0.5, 0.1822], ["C", 0.1667, 0.8333, 0.1822], ["C", 0.0, 0.0, 0.1822], ["C", 0.1667, 0.3333, 0.1822], ["C", 0.3333, 0.6667, 0.1822], ["C", 0.3333, 0.1667, 0.1822], ["C", 0.5, 0.5, 0.1822], ["C", 0.6667, 0.8333, 0.1822], ["C", 0.5, 1.0, 0.1822], ["C", 0.6667, 0.3333, 0.1822], ["C", 0.8333, 0.6667, 0.1822], ["C", 0.8333, 0.1667, 0.1822], ["Si", 1.0, 0.5, 0.2244], ["Si", 0.1667, 0.8333, 0.2244], ["Si", 0.0, 0.0, 0.2244], ["Si", 0.1667, 0.3333, 0.2244], ["Si", 0.3333, 0.6667, 0.2244], ["Si", 0.3333, 0.1667, 0.2244], ["Si", 0.5, 0.5, 0.2244], ["Si", 0.6667, 0.8333, 0.2244], ["Si", 0.5, 1.0, 0.2244], ["Si", 0.6667, 0.3333, 0.2244], ["Si", 0.8333, 0.6667, 0.2244], ["Si", 0.8333, 0.1667, 0.2244], ["C", 0.1667, 0.6667, 0.2385], ["C", 0.3333, 0.0, 0.2385], ["C", 0.1667, 0.1667, 0.2385], ["C", 0.3333, 0.5, 0.2385], ["C", 0.5, 0.8333, 0.2385], ["C", 0.5, 0.3333, 0.2385], ["C", 0.6667, 0.6667, 0.2385], ["C", 0.8333, 0.0, 0.2385], ["C", 0.6667, 0.1667, 0.2385], ["C", 0.8333, 0.5, 0.2385], ["C", 0.0, 0.8333, 0.2385], ["C", 0.0, 0.3333, 0.2385], ["H", 0.1667, 0.6667, 0.2623], ["H", 0.3333, 0.0, 0.2623], ["H", 0.1667, 0.1667, 0.2623], ["H", 0.3333, 0.5, 0.2623], ["H", 0.5, 0.8333, 0.2623], ["H", 0.5, 0.3333, 0.2623], ["H", 0.6667, 0.6667, 0.2623], ["H", 0.8333, 0.0, 0.2623], ["H", 0.6667, 0.1667, 0.2623], ["H", 0.8333, 0.5, 0.2623], ["H", 0.0, 0.8333, 0.2623], ["H", 0.0, 0.3333, 0.2623], ["Tb", 0.7749, 0.6596, 0.8066], ["O", 0.9915, 0.98, 0.6467], ["O", 0.7016, 0.4016, 0.835], ["Tb", 0.9736, 0.842, 0.9331], ["Tb", 0.7567, 0.6904, 0.6769], ["Tb", 0.1877, 0.7052, 0.68], ["Tb", 0.3565, 0.5019, 0.8051], ["O", 0.1709, 0.8372, 0.6465], ["O", 0.4908, 0.9934, 0.9588], ["O", 0.5545, 0.4941, 0.7966], ["O", 0.7184, 0.1667, 0.9095], ["O", 0.5013, 0.1869, 0.8751], ["O", 0.4327, 0.3905, 0.9117], ["O", 0.8201, 0.886, 0.9073], ["O", 0.921, 0.6094, 0.6971], ["O", 0.1341, 0.3823, 0.9089], ["Tb", 0.959, 0.6236, 0.7453], ["Tb", 0.2602, 0.8059, 0.9301], ["O", 0.9945, 0.5048, 0.963], ["O", 0.3136, 0.6717, 0.9635], ["O", 0.4301, 0.7639, 0.9074], ["Tb", 0.1975, 0.1951, 0.9307], ["O", 0.8318, 0.6765, 0.9643], ["Tb", 0.7124, 0.1916, 0.7502], ["O", 0.725, 0.4556, 0.8987], ["Tb", 0.5114, 0.2609, 0.8029], ["Tb", 0.3535, 0.5081, 0.6802], ["O", 0.0663, 0.9527, 0.7651], ["Tb", 0.4997, 0.1638, 0.677], ["O", 0.6818, 0.3408, 0.6488], ["Tb", 0.286, 0.1027, 0.7473], ["O", 0.2767, 0.0167, 0.914], ["O", 0.3512, 0.5292, 0.8549], ["O", 0.1172, 0.4781, 0.7016], ["Tb", 0.9227, 0.3963, 0.8076], ["O", 0.12, 0.3805, 0.8052], ["Tb", 0.8419, 0.9082, 0.7494], ["O", 0.3453, 0.1751, 0.6457], ["O", 0.9266, 0.1413, 0.8368], ["Tb", 0.5319, 0.481, 0.7459], ["O", 0.8072, 0.882, 0.8011], ["O", 0.9647, 0.6243, 0.8031], ["Tb", 0.7072, 0.2029, 0.8621], ["O", 0.3492, 0.2648, 0.8369], ["Tb", 0.1352, 0.3637, 0.7435], ["Tb", 0.4106, 0.7664, 0.8571], ["Tb", 0.8891, 0.3714, 0.6793], ["O", 0.0159, 0.521, 0.6457], ["O", 0.6365, 0.9521, 0.7549], ["Tb", 0.8843, 0.9398, 0.8602], ["O", 0.6689, 0.819, 0.6472], ["O", 0.3529, 0.1861, 0.9627], ["O", 0.1897, 0.7557, 0.7544], ["O", 0.369, 0.0381, 0.7865], ["Tb", 0.5074, 0.1698, 0.927], ["O", 0.9496, 0.1484, 0.758], ["O", 0.6319, 0.9585, 0.8553], ["O", 0.5503, 0.2793, 0.7504], ["O", 0.8381, 0.1734, 0.6495], ["Tb", 0.12, 0.3275, 0.8618], ["O", 0.9477, 0.4015, 0.8596], ["Tb", 0.2609, 0.0501, 0.8648], ["O", 0.2773, 0.2741, 0.7737], ["Tb", 0.9052, 0.5859, 0.8696], ["Tb", 0.6547, 0.5107, 0.9391], ["O", 0.5111, 0.0043, 0.6483], ["O", 0.1432, 0.8339, 0.9649], ["Tb", 0.172, 0.8485, 0.8023], ["Tb", 0.6599, 0.9614, 0.8062], ["O", 0.7777, 0.6894, 0.8549], ["O", 0.1033, 0.1173, 0.8844], ["O", 0.6901, 0.171, 0.7015], ["Tb", 0.646, 0.9468, 0.6828], ["Tb", 0.9306, 0.3356, 0.9326], ["O", 0.5145, 0.5127, 0.6468], ["O", 0.7728, 0.6612, 0.7547], ["O", 0.4457, 0.7535, 0.8055], ["O", 0.4192, 0.7884, 0.7018], ["O", 0.253, 0.3011, 0.7104], ["Tb", 0.3457, 0.5389, 0.9311], ["O", 0.6618, 0.8221, 0.964], ["O", 0.9145, 0.402, 0.7558], ["O", 0.8318, 0.1518, 0.962], ["Tb", 0.5337, 0.4196, 0.8664], ["O", 0.1865, 0.3267, 0.6483], ["O", 0.0494, 0.7228, 0.9044], ["Tb", 0.4015, 0.7738, 0.751], ["O", 0.5656, 0.5714, 0.7026], ["O", 0.0751, 0.9565, 0.8309], ["Tb", 0.1633, 0.1292, 0.6751], ["O", 0.8034, 0.8867, 0.7019], ["O", 0.1758, 0.3457, 0.9629], ["Tb", 0.668, 0.9449, 0.9274], ["O", 0.2944, 0.0531, 0.7009], ["O", 0.2675, 0.8505, 0.8471], ["O", 0.6631, 0.3368, 0.962], ["O", 0.6995, 0.1902, 0.8016], ["O", 0.4883, 0.5172, 0.9652], ["Tb", 0.0662, 0.1238, 0.7991], ["O", 0.3623, 0.554, 0.7545], ["O", 0.3198, 0.6539, 0.6473], ["O", 0.026, 0.0251, 0.9624]]}, "structure_after_r2scan": {"lattice_angstrom": [[9.228, 5.328, 0.0], [-9.228, 5.328, 0.0], [0.0, 0.0, 44.872]], "sites_fractional": [["Si", 0.0071, 0.5033, 0.6105], ["Si", 0.1684, 0.8334, 0.6111], ["Si", 0.9936, 0.9943, 0.6109], ["Si", 0.1683, 0.3286, 0.6119], ["Si", 0.3307, 0.6616, 0.6113], ["Si", 0.3352, 0.1662, 0.6097], ["Si", 0.4994, 0.4977, 0.6113], ["Si", 0.6673, 0.8304, 0.6111], ["Si", 0.5005, 0.9972, 0.6118], ["Si", 0.6667, 0.3317, 0.6124], ["Si", 0.8356, 0.6657, 0.6017], ["Si", 0.834, 0.1658, 0.6131], ["C", 0.1691, 0.6683, 0.5962], ["C", 0.3353, 0.9991, 0.5969], ["C", 0.1649, 0.1616, 0.5969], ["C", 0.3334, 0.497, 0.597], ["C", 0.4996, 0.83, 0.5977], ["C", 0.5025, 0.3337, 0.597], ["C", 0.6669, 0.6643, 0.5962], ["C", 0.831, 0.9989, 0.5971], ["C", 0.6672, 0.1659, 0.5979], ["C", 0.8345, 0.4971, 0.5971], ["C", 0.0017, 0.8328, 0.5958], ["C", 0.0017, 0.3324, 0.5979], ["Si", 0.1678, 0.667, 0.5547], ["Si", 0.3341, 0.9996, 0.5549], ["Si", 0.1659, 0.166, 0.555], ["Si", 0.3327, 0.4989, 0.5551], ["Si", 0.4998, 0.8332, 0.5553], ["Si", 0.5001, 0.3329, 0.5549], ["Si", 0.666, 0.6664, 0.5536], ["Si", 0.8327, 0.0007, 0.5551], ["Si", 0.6662, 0.1661, 0.5555], ["Si", 0.8332, 0.4984, 0.5539], ["Si", 0.0011, 0.8341, 0.5536], ["Si", 0.0008, 0.3329, 0.5555], ["C", 0.1667, 0.5, 0.5407], ["C", 0.3333, 0.8333, 0.5407], ["C", 0.1667, 1.0, 0.5407], ["C", 0.3333, 0.3333, 0.5407], ["C", 0.5, 0.6667, 0.5407], ["C", 0.5, 0.1667, 0.5407], ["C", 0.6667, 0.5, 0.5407], ["C", 0.8333, 0.8333, 0.5407], ["C", 0.6667, 1.0, 0.5407], ["C", 0.8333, 0.3333, 0.5407], ["C", 0.0, 0.6667, 0.5407], ["C", 0.0, 0.1667, 0.5407], ["Si", 0.1667, 0.5, 0.4985], ["Si", 0.3333, 0.8333, 0.4985], ["Si", 0.1667, 1.0, 0.4985], ["Si", 0.3333, 0.3333, 0.4985], ["Si", 0.5, 0.6667, 0.4985], ["Si", 0.5, 0.1667, 0.4985], ["Si", 0.6667, 0.5, 0.4985], ["Si", 0.8333, 0.8333, 0.4985], ["Si", 0.6667, 1.0, 0.4985], ["Si", 0.8333, 0.3333, 0.4985], ["Si", 0.0, 0.6667, 0.4985], ["Si", 0.0, 0.1667, 0.4985], ["C", 0.1667, 0.6667, 0.4844], ["C", 0.3333, 0.0, 0.4844], ["C", 0.1667, 0.1667, 0.4844], ["C", 0.3333, 0.5, 0.4844], ["C", 0.5, 0.8333, 0.4844], ["C", 0.5, 0.3333, 0.4844], ["C", 0.6667, 0.6667, 0.4844], ["C", 0.8333, 0.0, 0.4844], ["C", 0.6667, 0.1667, 0.4844], ["C", 0.8333, 0.5, 0.4844], ["C", 0.0, 0.8333, 0.4844], ["C", 0.0, 0.3333, 0.4844], ["Si", 0.1667, 0.6667, 0.4424], ["Si", 0.3333, 0.0, 0.4424], ["Si", 0.1667, 0.1667, 0.4424], ["Si", 0.3333, 0.5, 0.4424], ["Si", 0.5, 0.8333, 0.4424], ["Si", 0.5, 0.3333, 0.4424], ["Si", 0.6667, 0.6667, 0.4424], ["Si", 0.8333, 0.0, 0.4424], ["Si", 0.6667, 0.1667, 0.4424], ["Si", 0.8333, 0.5, 0.4424], ["Si", 0.0, 0.8333, 0.4424], ["Si", 0.0, 0.3333, 0.4424], ["C", 1.0, 0.5, 0.4285], ["C", 0.1667, 0.8333, 0.4285], ["C", 0.0, 0.0, 0.4285], ["C", 0.1667, 0.3333, 0.4285], ["C", 0.3333, 0.6667, 0.4285], ["C", 0.3333, 0.1667, 0.4285], ["C", 0.5, 0.5, 0.4285], ["C", 0.6667, 0.8333, 0.4285], ["C", 0.5, 1.0, 0.4285], ["C", 0.6667, 0.3333, 0.4285], ["C", 0.8333, 0.6667, 0.4285], ["C", 0.8333, 0.1667, 0.4285], ["Si", 1.0, 0.5, 0.3863], ["Si", 0.1667, 0.8333, 0.3863], ["Si", 0.0, 0.0, 0.3863], ["Si", 0.1667, 0.3333, 0.3863], ["Si", 0.3333, 0.6667, 0.3863], ["Si", 0.3333, 0.1667, 0.3863], ["Si", 0.5, 0.5, 0.3863], ["Si", 0.6667, 0.8333, 0.3863], ["Si", 0.5, 1.0, 0.3863], ["Si", 0.6667, 0.3333, 0.3863], ["Si", 0.8333, 0.6667, 0.3863], ["Si", 0.8333, 0.1667, 0.3863], ["C", 0.1667, 0.6667, 0.3722], ["C", 0.3333, 0.0, 0.3722], ["C", 0.1667, 0.1667, 0.3722], ["C", 0.3333, 0.5, 0.3722], ["C", 0.5, 0.8333, 0.3722], ["C", 0.5, 0.3333, 0.3722], ["C", 0.6667, 0.6667, 0.3722], ["C", 0.8333, 0.0, 0.3722], ["C", 0.6667, 0.1667, 0.3722], ["C", 0.8333, 0.5, 0.3722], ["C", 0.0, 0.8333, 0.3722], ["C", 0.0, 0.3333, 0.3722], ["H", 0.1667, 0.6667, 0.3484], ["H", 0.3333, 0.0, 0.3484], ["H", 0.1667, 0.1667, 0.3484], ["H", 0.3333, 0.5, 0.3484], ["H", 0.5, 0.8333, 0.3484], ["H", 0.5, 0.3333, 0.3484], ["H", 0.6667, 0.6667, 0.3484], ["H", 0.8333, 0.0, 0.3484], ["H", 0.6667, 0.1667, 0.3484], ["H", 0.8333, 0.5, 0.3484], ["H", 0.0, 0.8333, 0.3484], ["H", 0.0, 0.3333, 0.3484], ["Si", 0.0007, 0.5017, 0.9985], ["Si", 0.1604, 0.8353, 0.0008], ["Si", 0.0014, 0.0048, 0.0005], ["Si", 0.1685, 0.3354, 0.0007], ["Si", 0.3294, 0.6688, 0.0003], ["Si", 0.3352, 0.1686, 0.9999], ["Si", 0.4975, 0.5039, 0.0008], ["Si", 0.6666, 0.8329, 0.0008], ["Si", 0.4973, 0.997, 0.9982], ["Si", 0.6664, 0.3359, 0.9991], ["Si", 0.8312, 0.668, 0.0012], ["Si", 0.8328, 0.165, 0.9992], ["C", 0.1636, 0.6687, 0.0139], ["C", 0.333, 0.0003, 0.0133], ["C", 0.1689, 0.1689, 0.0142], ["C", 0.332, 0.5033, 0.0145], ["C", 0.4988, 0.8341, 0.0136], ["C", 0.5007, 0.3364, 0.0136], ["C", 0.6651, 0.6665, 0.0149], ["C", 0.8335, 0.0013, 0.0141], ["C", 0.6646, 0.1667, 0.0122], ["C", 0.8335, 0.5005, 0.0133], ["C", 0.9962, 0.8358, 0.0147], ["C", 0.9994, 0.3339, 0.0132], ["Si", 0.1658, 0.6666, 0.0559], ["Si", 0.3336, 0.9999, 0.0557], ["Si", 0.1671, 0.1669, 0.0562], ["Si", 0.3331, 0.5007, 0.0563], ["Si", 0.4995, 0.8336, 0.0558], ["Si", 0.5003, 0.3339, 0.0559], ["Si", 0.6663, 0.6664, 0.0565], ["Si", 0.8336, 0.0003, 0.056], ["Si", 0.666, 0.1664, 0.0553], ["Si", 0.8334, 0.4997, 0.0557], ["Si", 0.999, 0.8338, 0.0564], ["Si", 0.9997, 0.3334, 0.0556], ["C", 0.1667, 0.5, 0.07], ["C", 0.3333, 0.8333, 0.07], ["C", 0.1667, 1.0, 0.07], ["C", 0.3333, 0.3333, 0.07], ["C", 0.5, 0.6667, 0.07], ["C", 0.5, 0.1667, 0.07], ["C", 0.6667, 0.5, 0.07], ["C", 0.8333, 0.8333, 0.07], ["C", 0.6667, 1.0, 0.07], ["C", 0.8333, 0.3333, 0.07], ["C", 0.0, 0.6667, 0.07], ["C", 0.0, 0.1667, 0.07], ["Si", 0.1667, 0.5, 0.1122], ["Si", 0.3333, 0.8333, 0.1122], ["Si", 0.1667, 1.0, 0.1122], ["Si", 0.3333, 0.3333, 0.1122], ["Si", 0.5, 0.6667, 0.1122], ["Si", 0.5, 0.1667, 0.1122], ["Si", 0.6667, 0.5, 0.1122], ["Si", 0.8333, 0.8333, 0.1122], ["Si", 0.6667, 1.0, 0.1122], ["Si", 0.8333, 0.3333, 0.1122], ["Si", 0.0, 0.6667, 0.1122], ["Si", 0.0, 0.1667, 0.1122], ["C", 0.1667, 0.6667, 0.1263], ["C", 0.3333, 0.0, 0.1263], ["C", 0.1667, 0.1667, 0.1263], ["C", 0.3333, 0.5, 0.1263], ["C", 0.5, 0.8333, 0.1263], ["C", 0.5, 0.3333, 0.1263], ["C", 0.6667, 0.6667, 0.1263], ["C", 0.8333, 0.0, 0.1263], ["C", 0.6667, 0.1667, 0.1263], ["C", 0.8333, 0.5, 0.1263], ["C", 0.0, 0.8333, 0.1263], ["C", 0.0, 0.3333, 0.1263], ["Si", 0.1667, 0.6667, 0.1683], ["Si", 0.3333, 0.0, 0.1683], ["Si", 0.1667, 0.1667, 0.1683], ["Si", 0.3333, 0.5, 0.1683], ["Si", 0.5, 0.8333, 0.1683], ["Si", 0.5, 0.3333, 0.1683], ["Si", 0.6667, 0.6667, 0.1683], ["Si", 0.8333, 0.0, 0.1683], ["Si", 0.6667, 0.1667, 0.1683], ["Si", 0.8333, 0.5, 0.1683], ["Si", 0.0, 0.8333, 0.1683], ["Si", 0.0, 0.3333, 0.1683], ["C", 1.0, 0.5, 0.1822], ["C", 0.1667, 0.8333, 0.1822], ["C", 0.0, 0.0, 0.1822], ["C", 0.1667, 0.3333, 0.1822], ["C", 0.3333, 0.6667, 0.1822], ["C", 0.3333, 0.1667, 0.1822], ["C", 0.5, 0.5, 0.1822], ["C", 0.6667, 0.8333, 0.1822], ["C", 0.5, 1.0, 0.1822], ["C", 0.6667, 0.3333, 0.1822], ["C", 0.8333, 0.6667, 0.1822], ["C", 0.8333, 0.1667, 0.1822], ["Si", 1.0, 0.5, 0.2244], ["Si", 0.1667, 0.8333, 0.2244], ["Si", 0.0, 0.0, 0.2244], ["Si", 0.1667, 0.3333, 0.2244], ["Si", 0.3333, 0.6667, 0.2244], ["Si", 0.3333, 0.1667, 0.2244], ["Si", 0.5, 0.5, 0.2244], ["Si", 0.6667, 0.8333, 0.2244], ["Si", 0.5, 1.0, 0.2244], ["Si", 0.6667, 0.3333, 0.2244], ["Si", 0.8333, 0.6667, 0.2244], ["Si", 0.8333, 0.1667, 0.2244], ["C", 0.1667, 0.6667, 0.2385], ["C", 0.3333, 0.0, 0.2385], ["C", 0.1667, 0.1667, 0.2385], ["C", 0.3333, 0.5, 0.2385], ["C", 0.5, 0.8333, 0.2385], ["C", 0.5, 0.3333, 0.2385], ["C", 0.6667, 0.6667, 0.2385], ["C", 0.8333, 0.0, 0.2385], ["C", 0.6667, 0.1667, 0.2385], ["C", 0.8333, 0.5, 0.2385], ["C", 0.0, 0.8333, 0.2385], ["C", 0.0, 0.3333, 0.2385], ["H", 0.1667, 0.6667, 0.2623], ["H", 0.3333, 0.0, 0.2623], ["H", 0.1667, 0.1667, 0.2623], ["H", 0.3333, 0.5, 0.2623], ["H", 0.5, 0.8333, 0.2623], ["H", 0.5, 0.3333, 0.2623], ["H", 0.6667, 0.6667, 0.2623], ["H", 0.8333, 0.0, 0.2623], ["H", 0.6667, 0.1667, 0.2623], ["H", 0.8333, 0.5, 0.2623], ["H", 0.0, 0.8333, 0.2623], ["H", 0.0, 0.3333, 0.2623], ["Tb", 0.746, 0.6098, 0.8071], ["O", 0.9794, 0.9729, 0.6464], ["O", 0.7094, 0.3868, 0.8322], ["Tb", 0.9499, 0.8401, 0.9319], ["Tb", 0.7126, 0.6397, 0.6788], ["Tb", 0.1858, 0.6998, 0.6791], ["Tb", 0.3254, 0.469, 0.8064], ["O", 0.1627, 0.8367, 0.6469], ["O", 0.4923, 0.9894, 0.9606], ["O", 0.5159, 0.4404, 0.8023], ["O", 0.6856, 0.1309, 0.9094], ["O", 0.4696, 0.1637, 0.858], ["O", 0.4195, 0.3666, 0.9106], ["O", 0.7497, 0.7989, 0.9083], ["O", 0.8762, 0.572, 0.6973], ["O", 0.1108, 0.3406, 0.9101], ["Tb", 0.938, 0.593, 0.7447], ["Tb", 0.2218, 0.7708, 0.93], ["O", 0.0028, 0.4998, 0.9618], ["O", 0.3177, 0.6677, 0.9637], ["O", 0.3991, 0.7335, 0.908], ["Tb", 0.183, 0.1775, 0.9325], ["O", 0.8246, 0.6665, 0.9645], ["Tb", 0.6981, 0.1548, 0.7505], ["O", 0.6948, 0.3967, 0.897], ["Tb", 0.4966, 0.2155, 0.8061], ["Tb", 0.328, 0.4846, 0.681], ["O", 0.0322, 0.9102, 0.7682], ["Tb", 0.4954, 0.1571, 0.6778], ["O", 0.6765, 0.3395, 0.6492], ["Tb", 0.2574, 0.0421, 0.7499], ["O", 0.2858, 0.9951, 0.9121], ["O", 0.3343, 0.5013, 0.8563], ["O", 0.1039, 0.4769, 0.7043], ["Tb", 0.8958, 0.3627, 0.8077], ["O", 0.0918, 0.343, 0.8055], ["Tb", 0.8092, 0.8664, 0.752], ["O", 0.3444, 0.1719, 0.6461], ["O", 0.9012, 0.0994, 0.8401], ["Tb", 0.4915, 0.4237, 0.7487], ["O", 0.7626, 0.8293, 0.8038], ["O", 0.9437, 0.5878, 0.7993], ["Tb", 0.6868, 0.1751, 0.8622], ["O", 0.2464, 0.2147, 0.8399], ["Tb", 0.1042, 0.3272, 0.7447], ["Tb", 0.3794, 0.7308, 0.8585], ["Tb", 0.879, 0.3611, 0.6793], ["O", 0.0123, 0.5182, 0.6465], ["O", 0.6049, 0.9122, 0.7563], ["Tb", 0.8341, 0.8832, 0.8615], ["O", 0.6657, 0.8094, 0.6469], ["O", 0.3442, 0.1727, 0.9634], ["O", 0.1753, 0.7522, 0.7518], ["O", 0.3356, 0.9986, 0.7929], ["Tb", 0.4996, 0.1595, 0.9303], ["O", 0.9128, 0.1096, 0.7608], ["O", 0.6048, 0.9198, 0.857], ["O", 0.5245, 0.2294, 0.7537], ["O", 0.8325, 0.1686, 0.6493], ["Tb", 0.0959, 0.2876, 0.8621], ["O", 0.9281, 0.3698, 0.861], ["Tb", 0.2216, 0.008, 0.8654], ["O", 0.2503, 0.2303, 0.7718], ["Tb", 0.8788, 0.5505, 0.8696], ["Tb", 0.6581, 0.518, 0.9345], ["O", 0.5021, 0.9958, 0.6488], ["O", 0.1396, 0.8366, 0.9649], ["Tb", 0.14, 0.8026, 0.8052], ["Tb", 0.6239, 0.9195, 0.8072], ["O", 0.721, 0.6285, 0.8566], ["O", 0.0456, 0.0288, 0.8933], ["O", 0.6804, 0.1506, 0.7019], ["Tb", 0.6315, 0.9251, 0.6825], ["Tb", 0.9044, 0.3227, 0.9309], ["O", 0.5095, 0.5105, 0.6472], ["O", 0.7361, 0.6115, 0.7566], ["O", 0.4035, 0.7179, 0.8064], ["O", 0.408, 0.7592, 0.7017], ["O", 0.2096, 0.2738, 0.7091], ["Tb", 0.3292, 0.5154, 0.9323], ["O", 0.6697, 0.8278, 0.9651], ["O", 0.8968, 0.3711, 0.7557], ["O", 0.832, 0.158, 0.9627], ["Tb", 0.5042, 0.3975, 0.8643], ["O", 0.1786, 0.3169, 0.6481], ["O", 0.0023, 0.6875, 0.9072], ["Tb", 0.3732, 0.7357, 0.7502], ["O", 0.525, 0.5024, 0.7042], ["O", 0.0265, 0.8944, 0.8335], ["Tb", 0.1561, 0.1087, 0.6745], ["O", 0.7574, 0.8338, 0.7047], ["O", 0.1822, 0.3389, 0.9643], ["Tb", 0.6231, 0.9061, 0.9271], ["O", 0.2874, 0.034, 0.7018], ["O", 0.2146, 0.7918, 0.8514], ["O", 0.6639, 0.3418, 0.9615], ["O", 0.6764, 0.1522, 0.803], ["O", 0.4932, 0.5109, 0.964], ["Tb", 0.0484, 0.0894, 0.8022], ["O", 0.3344, 0.5159, 0.7561], ["O", 0.314, 0.6469, 0.6475], ["O", 0.0154, 0.0181, 0.9636]]}, "definitions": "The barrier for holes is the channel's valence edge less the insulator's, and that for electrons is the insulator's conduction edge less the channel's. By our own rule, the glass's valence edge passes over one filled level for every 20 anions, which in oxides usually puts it 0.2 to 0.7 eV under the highest, and with nitrogen can put it further. Its conduction edge passes over up to as many empty levels that are spread over fewer than ten atoms.", "notes_on_the_results": {"caveats": ["Half or more of this design's stacks partly crystallised, so its mean barriers aren't those of a wholly amorphous insulator."]}, "run_times": ["r²SCAN and HSE06 on the channel's crystal in our DFT code (8 atoms): 8 s on 16 vCPUs (Intel Xeon).", "melt, quench and vibrations of the glass with PET-MAD, 6 runs (95 atoms): 2,027 to 2,539 s each on 4 vCPUs (AMD EPYC).", "r²SCAN relaxation of the glass in our DFT code, 6 runs (95 atoms): 109 to 561 s each on 16 vCPUs (AMD EPYC, Intel Xeon).", "levels of the glass in our DFT code, once with HSE06 and twice with dielectric-dependent PBE0, 6 runs (95 atoms): 208 to 405 s each on 16 vCPUs (AMD EPYC).", "melt and quench of the insulator on the channel with PET-MAD, 10 runs (270 atoms): 824 to 5,492 s each on 16 vCPUs (AMD EPYC, Intel Xeon).", "r²SCAN relaxation of the stack in our DFT code, 10 runs (366 atoms): 248 to 428 s each on 16 vCPUs (AMD EPYC, Intel Xeon)."]}